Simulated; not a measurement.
{"formula": "CsPbAsCl6", "space_group": "P312", "property": "refractive index and optical absorption", "method": {"name": "r²SCAN+rVV10 by independent particles, moved to HSE06's gap, without excitons, local fields, phonons or spin–orbit coupling", "program": "dft", "known_error": "In our tests on 54 crystals with direct gaps over 1.2 eV, it missed the refractive index measured below the gap by 3% on average, while Abbe numbers were about a quarter too high, and absorption near the edge was often only half the measured."}, "notes": ["If p, d or f levels of Pb form a band edge, spin–orbit coupling mixes them, which can brighten a weak or forbidden transition, though not one that parity forbids, and can shrink the spread between polarisations.", "The onsets share the error of HSE06's gap. In our tests on ten halides of Tl or Pb, HSE06 without spin–orbit coupling missed the measured gap by 0.3 eV on average, either way.", "In our tests on five halides of Tl or Pb, HSE06's gap with the coupling was 0.4 to 1.0 eV narrower than the measured one.", "The remaining notes are on the crystal's structure and ground state.", "Without spin–orbit coupling, the gap in r²SCAN+rVV10 of a halide of Tl or Pb is typically about 10% too narrow.", "With spin–orbit coupling a gap in r²SCAN+rVV10 is usually too narrow, so it needn't be nearer the real one than the gap without."], "caution": "Some of these results are doubtful; see the notes after them.", "values": {"refractive_index_at_long_wavelengths": 1.89, "electronic_permittivity": 3.58, "refractive_index_at_589_nm": 1.96, "refractive_index_at_589_nm_by_polarisation": {"across c": 1.97, "along c": 1.94}, "birefringence_at_long_wavelengths": 0.029, "birefringence_at_589_nm": 0.035, "abbe_number": 17, "onset_of_direct_absorption_at_1_per_μm_eV": 4.13, "onset_above_band_gap_eV": 0.07, "onset_of_direct_absorption_at_10_per_μm_eV": 4.33, "direct_absorption_at_589_nm_per_μm": 0, "efficiency_of_an_ideal_solar_cell_0.5_μm_thick_by_direct_absorption_percent": 0.0}, "structure": {"cell": {"a": 7.052, "c": 7.421}, "sites": [["Cs", "1a", 0, 0, 0], ["Pb", "1d", "1/3", "2/3", 0.5], ["As", "1f", "2/3", "1/3", 0.5], ["Cl", "6l", 0.3885, 0.0404, 0.7017]], "relaxed_in": "r²SCAN+rVV10", "starting_structure": "a calculated one from the Alexandria database"}, "ground_state": {"method": "r²SCAN+rVV10", "program": "dft", "energy_above_hull_meV_per_atom": 119, "magnetic_order": "none"}, "notes_on_the_results": {"notes": ["Every transition is moved up by 0.59 eV, which makes the least direct gap 4.06 eV, as in HSE06. That is also its band gap.", "The transition across r²SCAN+rVV10's least direct gap, at A, is weak: its Kane energy 2|p|²/m is 0.58 eV, as a mean over polarisations (0.00 across c and 1.7 along c). The first transition at that point whose mean Kane energy is 1 eV or more lies 0.53 eV higher.", "Some polarisation reaches 1 per μm at 4.07 eV, and at 4.25 eV all of them do, a spread of 0.18 eV. By axis, it is first reached at 4.25 eV across c and 4.07 eV along c.", "Up to 11 eV, the mean ε₂, smoothed by 0.1 eV, has 5 peaks, of which the lowest in energy and the most prominent are 5.7 at 4.8 eV, 1.8 at 5.4 eV, 10 at 6.2 eV and 3.6 at 7.3 eV.", "Spin–orbit coupling, which is left out, narrows the least direct gap by 0.23 eV, and may move the onsets by as much."]}, "run_times": {"this_property": ["HSE06 single point with band energies (9 atoms, 3×3×3 k-mesh, bands at 4 k-points): 43 s on 16 vCPUs (Intel Xeon).", "r²SCAN+rVV10 single point with independent-particle optics (9 atoms, 4×4×4 k-mesh, 95 bands, k·p interpolation between the k-points): 56 s on 4 vCPUs (Intel Xeon).", "r²SCAN+rVV10 single point with independent-particle optics (9 atoms, 4×4×4 k-mesh, 1 k-point for the optics, 23 empty bands): 41 s on 4 vCPUs (Intel Xeon).", "Together these used 18 vCPU-minutes."]}}